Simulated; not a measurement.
{"formula": "AgCuZnF6", "space_group": "C2/c", "property": "orbital make-up of the electronic states", "method": {"name": "r²SCAN+U (U = 3 eV on Cu), with Löwdin's projections of the states", "program": "our DFT code", "known_error": "In our tests on eleven compounds of Cr to Ni, VASP's U, which acts on other orbitals than our DFT code's, gave the d states 1 to 9 points more of the valence edge, in one made the lowest empty state another band's, and moved the d states' centre up by up to 0.4 eV and the anion's p down by up to 0.6 in the five where those were compared, while another choice of orbitals often changes a share by 10 to 60% of itself."}, "notes": ["Our DFT code projects the states on free atoms' orbitals, made orthogonal by Löwdin's method, and our own script averages over energy, so counts and shares are approximate.", "A shell's centre is the mean energy of the middle 80% of its filled states, over all its element's atoms, and its marks are the means around their 10% and 90% points. Its count includes its share of the bonds, so a formally empty shell has one too.", "What a shell has below the lowest energy that is counted, as in the 2s bands of N, O and F, is left out, so its count can be short.", "In our tests against measurement (in arXiv:1505.05245 and arXiv:2007.11150), r²SCAN put the d states of Zn and Cd 1.6 to 3.2 eV too high.", "Energies are from the valence-band top, and states are counted down to −12 eV, or −17 for Zn 3d. A shell may have gaps between its marks, so its centre is a mean and needn't be a level. Weight in a distant band can pull a mark far out, and the centre too.", "The U lowers the filled states of the shell that it acts on and raises the empty ones, so these figures depend on its size.", "The shares of the highest filled and the lowest empty state are means over any states that are degenerate with them. Those within 0.3 eV can differ, since a flatter band nearby can outweigh that state.", "The rest of the states lies in shells that aren't named, such as most elements' outer s, or in no orbital, as between the atoms. Most metals' empty p shells aren't projected on, so their neighbours' counts and shares take in part of that weight.", "The remaining notes are on the crystal's structure and ground state.", "r²SCAN+U can choose the wrong magnetic order, or give one to a crystal that really has none.", "Where Cu is beyond divalent, the gap and the moments can be false: r²SCAN with a U gave both to LaCuO₃, whose films are paramagnetic metals (Wang et al., arXiv:2504.07369, 2025).", "With a U, an order of the d orbitals can distort a crystal far more than it really does."], "caution": "The crystal's structure or ground state is in some doubt; see the notes after the results.", "structure": {"cell": {"a": 5.387, "b": 8.956, "c": 9.502, "beta": 93.56}, "sites": [["Ag", "4a", 0, 0, 0], ["Cu", "4e", 0, 0.3456, 0.25], ["Zn", "4e", 0, 0.6842, 0.25], ["F", "8f", 0.1505, 0.4927, 0.8618], ["F", "8f", 0.1647, 0.1571, 0.8751], ["F", "8f", 0.1877, 0.197, 0.3531]], "relaxed_in": "r²SCAN+U (U = 3 eV on Cu)", "starting_structure": "a calculated one from the Alexandria database"}, "values": {"filled_shells": {"Ag 4d": {"electrons_per_atom": 9.3, "centre_eV": -2.1, "lower_mark_eV": -4.6, "upper_mark_eV": -0.5}, "Cu 3d": {"electrons_per_atom": 9.1, "centre_eV": -3.05, "lower_mark_eV": -5.6, "upper_mark_eV": -1.0}, "Zn 3d": {"electrons_per_atom": 9.9, "centre_eV": -3.51, "lower_mark_eV": -5.1, "upper_mark_eV": -1.4}, "F 2p": {"electrons_per_atom": 5.7, "centre_eV": -3.27, "lower_mark_eV": -5.4, "upper_mark_eV": -1.1}}, "shares_within_0.3_eV_of_the_valence_band_top_percent": {"F 2p": 43, "Ag 4d": 36, "Cu 3d": 14, "Zn 3d": 5, "the rest": 2}, "shares_within_0.3_eV_of_the_conduction_band_bottom_percent": {"Ag 4d": 57, "F 2p": 35, "Cu 3d": 3, "Zn 3d": 1, "the rest": 4}, "shares_of_the_highest_filled_state_percent": {"F 2p": 48, "Ag 4d": 41, "Cu 3d": 5, "Zn 3d": 4, "the rest": 1}, "shares_of_the_lowest_empty_state_percent": {"Ag 4d": 62, "F 2p": 31, "Zn 3d": 1, "Cu 3d": 1, "the rest": 5}}, "ground_state": {"method": "r²SCAN+U", "program": "our DFT code", "energy_above_hull_meV_per_atom": 29, "magnetic_order": "antiferromagnetic"}, "notes_on_the_results": {"notes": ["The remaining notes are on the crystal's structure and ground state.", "The crystal's relaxation began in space group P-31c with 18 atoms in the primitive cell, and didn't keep that symmetry.", "The electrons with a U may settle in several states, and this is the lowest that a search found in this cell.", "The crystal has moments on Ag, which has no U, and in our tests on such compounds the gap in r²SCAN+U was typically a third of HSE06's."]}, "run_times": {"this_property": ["Our DFT code, r²SCAN+U single point with density of states (36 atoms, 72 k-points, 396-point k-mesh for the density of states, spin-polarised): 2.9 min on 16 vCPUs (AMD EPYC)."]}}